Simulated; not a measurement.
{"formula": "CePuH4", "space_group": "P4/mmm", "property": "plasma frequency and Fermi velocity", "method": {"name": "r²SCAN", "program": "The DFT code and BoltzTraP2 26.3.1", "known_error": "In our tests on 28 metals, its plasma frequencies missed the measured ones by 13% in the median and were mostly too high, most of all in the magnets Fe and FeSn, at 1.7 and 2.6 times the measured."}, "notes": ["BoltzTraP2 interpolated the bands from 2610 irreducible k-points. The sums over the Fermi surface are at 300 K, without spin–orbit coupling, averaged over magnetic domains. The plasma frequency is Drude's, unscreened. All electrons are taken to have one mean free path λ, which isn't calculated. Correlations that make electrons heavier are left out.", "In reality an actinide's 5f bands are much changed by spin–orbit coupling and by correlation, which are left out, so these figures are only a rough guide wherever those bands reach the Fermi level.", "These are the figures of the magnetic order that is given, and can change much with that order.", "Where Ce's 4f states lie at the Fermi level, their correlation can make the real velocity and plasma frequency far lower.", "The remaining notes are on the crystal's structure and ground state.", "r²SCAN leaves the 4f electron of trivalent Ce at the Fermi level, which can make an insulator a metal. A partly filled 4f shell has several states in r²SCAN, and a calculation can end in one that is up to 0.1 eV per atom above the lowest.", "A partly filled 5f shell has several states in r²SCAN, and a calculation can end in one that is up to 0.1 eV per atom above the lowest, with another gap and another ranking of the magnetic orders. In our tests, r²SCAN's volumes for metals with moments on plutonium ran from 6% too small to 10% too large.", "The ground state's moments on plutonium are the spins alone, without the orbital moments that spin–orbit coupling brings. The real moments on plutonium, and their order, may be quite different, and in many such metals they vanish.", "Spin–orbit coupling, which is left out, splits the 5f bands of plutonium, and DFT can miss strong correlation in them, so the real states at the Fermi level may be quite different.", "r²SCAN can give a metal moments that are too large, or that the real one lacks, and can choose the wrong order."], "caution": "Some of these results are doubtful; see the notes after them.", "values": {"plasma_frequency_eV": 0.74, "rms_fermi_velocity_1e5_m_per_s": 1.4, "resistivity_times_mean_free_path_1e-16_ohm_m2": 163, "lowest_plasma_frequency_eV": 0.7, "highest_plasma_frequency_eV": 0.76, "resistivity_times_mean_free_path_along_best_axis_1e-16_ohm_m2": 160, "resistivity_times_mean_free_path_along_worst_axis_1e-16_ohm_m2": 169}, "structure": {"cell": {"a": 3.845, "c": 5.435}, "sites": [["Ce", "1a", 0, 0, 0], ["Pu", "1d", 0.5, 0.5, 0.5], ["H", "4i", 0, 0.5, 0.2591]], "relaxed_in": "r²SCAN", "starting_structure": "a calculated one from the Alexandria database"}, "ground_state": {"method": "r²SCAN", "program": "dft", "energy_above_hull_meV_per_atom": 3, "magnetic_order": "antiferromagnetic"}, "notes_on_the_results": {"notes": ["The plasma frequency is 0.76 eV in the ab plane and 0.70 along c, with a root mean square of 0.74.", "The resistivity times λ is 160 × 10⁻¹⁶ Ω m² in the ab plane and 169 along c, with a harmonic mean of 163.", "In this method it has few carriers, whose number rests on a slight overlap of the bands, so these figures are only rough.", "The remaining notes are on the crystal's structure and ground state.", "In its magnetic order, a distortion strains the crystal by up to 0.8% and shifts atoms by up to 0.03 Å, which is averaged out in the structure that is given.", "The ground state's bands, in r²SCAN, touch or overlap only slightly, and that functional can close a real gap."]}, "run_times": {"this_property": ["r²SCAN single point with band energies, 9 runs (12 atoms, 560 k-points, spin-polarised): from 88 s (bands at 134 k-points) to 4.4 min (bands at 870 k-points) on 16 vCPUs (AMD EPYC), summing to 27 min.", "BoltzTraP2, band interpolation and Boltzmann transport, 4 runs (12 atoms): from 4 s (10 bands, 134 irreducible k-points) to 38 s (12 bands, 2,610 irreducible k-points) on 4 vCPUs (AMD EPYC), summing to 55 s.", "Together these used 7.3 vCPU-hours."]}}